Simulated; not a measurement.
{"formula": "BaAg4Zn4", "space_group": "I4/m", "property": "optical response and colour of a metal", "method": {"name": "r²SCAN", "program": "dft", "known_error": "In our tests on 21 metals, its reflectance near 633 nm missed the measured one by 4 percentage points in the median, but by 19 to 28 in copper, TiN and AuAl₂, and in an earlier test by 38 in VN."}, "notes": ["The spectrum is that of independent particles, without local fields or spin–orbit coupling. The free electrons' damping isn't calculated, but taken as 0.1 eV. The transitions between bands are smeared by 0.1 eV, and their lifetimes, which would smooth peaks and dips, are left out.", "A reflectance is a flat surface's at normal incidence, and the colour is that of its mirror reflection in daylight. They and ε are means over polarisations. The film is free-standing and has that mean ε, and the sunlight is AM1.5G. The sphere is far smaller than the wavelength, and a value for a range is a mean over photon energy.", "r²SCAN puts the filled d bands of Ag too high, so any transitions from them begin too low, in a true metal by some tenths of an eV.", "The lowest plasmon is taken as the first energy at which ε₁ rises through zero with an ε₂ under 2, or under 5 if that zero is sharp. The strongest peak of energy loss can lie far higher."], "structure": {"cell": {"a": 9.192, "c": 4.515}, "sites": [["Ba", "2a", 0, 0, 0], ["Ag", "8h", 0.1205, 0.4108, 0], ["Zn", "8h", 0.2218, 0.6755, 0]], "relaxed_in": "r²SCAN", "starting_structure": "a calculated one from the Alexandria database"}, "values": {"unscreened_plasma_energy_of_free_electrons_eV": 4.79, "least_unscreened_plasma_energy_over_polarisations_eV": 4.31, "polarisation_of_plasmon_and_onset": "along c", "lowest_plasmon_eV": 7.62, "interband_onset_eV": null, "reflectance_percent": {"450 nm": 66, "550 nm": 74, "633 nm": 74, "650 nm": 75}, "permittivity_at_633_nm": {"ε1": -15, "ε2": 13}, "interband_ε2": {"0.5 eV": 84, "0.75 eV": 73, "1 eV": 41, "1.25 eV": 29, "1.5 eV": 23, "2 eV": 12, "3 eV": 5.2, "5 eV": 3.6}, "plasmonic_quality_−ε1/ε2_at_633_nm": 1.2, "colour_CIELAB": {"L*": 89, "a*": -3, "b*": 6, "C*": 7}, "sunlight_absorbed_by_an_opaque_piece_percent": 26, "daylight_through_a_10_nm_film_percent": 33, "width_of_hyperbolic_range_eV": 0.0, "absorption_of_a_small_sphere_in_water_um2_per_um3": {"400 to 700 nm": 27, "700 to 1350 nm": 3.4}, "mean_interband_ε2_from_800_to_2500_nm": 48}, "ground_state": {"method": "r²SCAN", "program": "dft", "energy_above_hull_meV_per_atom": 67, "magnetic_order": "none"}, "notes_on_the_results": {"notes": ["The free electrons' plasma energy is 4.79 eV (4.3 across c and 5.6 along c). The plasmon is given for light polarised along c, where the crystal conducts best. With the transitions between bands, the lowest plasmon lies at 7.62 eV, where that polarisation's ε₁ rises through zero and ε₂, with the free electrons' part, is 1.5. By axis, the lowest plasmons are: 7.87 eV across c and 7.62 eV along c.", "For light polarised along c, the ε₂ of the transitions between bands is already over 1 at 0.3 eV, the lowest energy that is looked at, so no onset is given. A clear window, in which it stays under 1 just above the plasmon, is looked for only where the plasmon lies under 5 eV.", "At 633 nm, by axis, ε is −13 + 15i across c and −19 + 8.3i along c. Depending on the polarisation, it reflects 70% across c and 84% along c, a contrast of 14 points.", "The absorption of a small sphere of it in water has no strong, clear peak between 0.5 and 5 eV, but rises to 120 μm² per μm³ by 5 eV. The sphere's plasmon needs ε₁ near −3.5 and a small ε₂.", "From 7.62 eV to 7.86 eV, ε₁ is negative for one polarisation and positive for another. But to count as hyperbolic it has to be larger in size than ε₂ in both, and no such range is 0.05 eV wide. Within that stretch it comes nearest at 7.72 eV, where ε is −0.07 + 1.7i across c and 0.04 + 1.6i along c."]}, "run_times": {"this_property": ["r²SCAN single point with independent-particle optics (9 atoms, 320 k-points, 80-point k-mesh for the optics, 128 bands, k·p interpolation between the k-points): 69 s on 4 vCPUs (AMD EPYC)."]}}